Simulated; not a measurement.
{"formula": "Ba8Zn2Ga", "space_group": "C2/m", "property": "a calculation that gave no result", "of": {"calculation": "the spins' linear response", "settings": {"transition": "Curie", "functional": "r2SCAN"}}, "method": {"name": "the spins' linear response, for the crystal as relaxed in r²SCAN", "program": "dft"}, "notes": ["The remaining notes are on the crystal's structure and ground state.", "r²SCAN can give a metal moments that are too large, or that the real one lacks, and can choose the wrong order."], "structure": {"cell": {"a": 21.022, "b": 5.938, "c": 8.155, "beta": 105.05}, "sites": [["Ba", "4i", 0.0904, 0, 0.4298], ["Ba", "4i", 0.1654, 0, 0.9625], ["Ba", "4i", 0.2935, 0, 0.6721], ["Ba", "4i", 0.4622, 0, 0.1917], ["Zn", "4i", 0.3079, 0, 0.2789], ["Ga", "2a", 0, 0, 0]], "relaxed_in": "r²SCAN", "starting_structure": "a calculated one from the Alexandria database"}, "ground_state": {"method": "r²SCAN", "program": "dft", "energy_above_hull_meV_per_atom": 46, "magnetic_order": "ferromagnetic"}, "notes_on_the_results": {"notes": ["The calculation in r²SCAN gave no ordering temperature. The response couldn't be completed, as happens where a moment dies on the finer mesh or the state is unstable, so there are no values."]}, "run_times": {"this_calculation": ["r²SCAN single point (11 atoms, 36 k-points, spin-polarised, light settings): 61 s on 4 vCPUs (Intel Xeon).", "r²SCAN single point with exchange couplings, stopped by an error (11 atoms, 225 k-points, spin-polarised): 3.1 min on 16 vCPUs (AMD EPYC).", "Together these used 54 vCPU-minutes."]}}